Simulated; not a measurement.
{"formula": "Rb2PbF4", "space_group": "Pbam", "property": "spin–orbit splittings at the band edges", "method": {"name": "r²SCAN with spin–orbit coupling", "program": "dft", "known_error": "In our tests on 11 semiconductors with no atom heavier than tellurium, r²SCAN's split-off energies were typically 5% under the measured ones (in Carrier and Wei, arXiv:cond-mat/0403409), while its gaps are usually too narrow, and its spin splittings have had only one test against measurement (Sakano et al., arXiv:1205.3005)."}, "notes": ["The bands, and so the gap, were made self-consistent with spin–orbit coupling, with no atom moved.", "The crystal has an inversion, which with time reversal keeps every level twofold, so no band's spins are split.", "Coordinates of k are in the reciprocal axes of the conventional cell.", "The remaining notes are on the crystal's structure and ground state.", "Without spin–orbit coupling, the gap in r²SCAN of a halide of Tl or Pb is typically about 10% too narrow.", "With spin–orbit coupling a gap in r²SCAN is usually too narrow, so it needn't be nearer the real one than the gap without."], "values": {"r²SCAN_gap_without_the_coupling_eV": 4.09, "r²SCAN_gap_with_the_coupling_eV": 3.8, "valence_top_at": "near k = (0.25, 0, 0.5)", "conduction_bottom_at": "zone-boundary point k = (0.5, 0.5, 0)", "valence_spin_splitting_meV": 0, "valence_spin_splitting_coefficient_α_eV_Å": 0, "conduction_spin_splitting_meV": 0, "conduction_spin_splitting_coefficient_α_eV_Å": 0}, "structure": {"cell": {"a": 6.813, "b": 11.238, "c": 3.921}, "sites": [["Rb", "4g", 0.064, 0.3189, 0], ["Pb", "2b", 0, 0, 0.5], ["F", "4g", 0.2162, 0.046, 0], ["F", "4h", 0.1456, 0.8044, 0.5]], "relaxed_in": "r²SCAN", "starting_structure": "a calculated one from the Alexandria database"}, "ground_state": {"method": "r²SCAN", "program": "dft", "energy_above_hull_meV_per_atom": 20, "magnetic_order": "none"}, "notes_on_the_results": {"notes": ["Without the coupling, neither edge is a threefold level that lies clear of the other bands, so no split-off energy is given."]}, "run_times": {"this_property": ["r²SCAN+SOC single point with band energies (14 atoms, 30 k-points, with a search for the band edges over many further k-points): 13 s on 16 vCPUs (Intel Xeon)."]}}